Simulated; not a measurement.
{"formula": "MnCoRhSn", "space_group": "F-43m", "property": "relaxed structure and formation energy", "method": {"name": "r²SCAN", "program": "dft", "known_error": "On magnetic metals in our tests, it missed measured formation enthalpies by 0.08 eV per atom and volumes by 2% on average. Its competing phases and elements may have used any of our builds. Put on one zero, their energies agreed within 0.13 meV per atom in nine of ten, but about one magnetic run in fifty ended in another state."}, "notes": ["A learned potential took the relaxation's first steps, and DFT finished it. No distortion of lower symmetry was looked for, except any that an order of spins or orbitals brings, so the crystal may be unstable against one.", "The values with spin–orbit coupling rest on a further run, with no atom moved and the spins started along c. All the others leave it out.", "The hull is built from a list of measured and predicted phases of these elements, in the same method. Most of those were relaxed by a learned potential and then loosely by DFT, which in a few left the potential's cell as it was.", "In our tests the cohesive energies of 22 transition metals missed by 0.4 eV per atom on average, and a compound carries its elements' errors in proportion.", "The states at the Fermi level are averaged over about 0.1 eV.", "Our list of phases has no other structure of this formula, so none was compared.", "The relaxed crystal is itself among the listed phases, one from the Materials Project.", "r²SCAN puts the magnetic metals Cr, Fe and Co too low in energy beside many of their compounds, so one that has been made can seem unstable, most of all where that element is among its competing phases. In our tests, the formation energies of CoSb, Co₂P, Zr₂Co, HfCo₂, FeGe, FeSi and Cr₃Si lay about 0.1 to 0.2 eV per atom above measured ones, but those of Pt's alloys with Cr or Fe (CrPt₃, FePt, FePt₃ and Fe₃Pt) lay about as far below. r²SCAN puts grey tin, the reference for Sn, about 0.1 eV per atom too far below white tin, the metal (against the real difference in Mehl et al., arXiv:2010.07168). So a metal's formation energy can be about 0.1 eV too high for each Sn atom, as our fit to measured intermetallics also finds, with a wide scatter. That changes its energy above the hull only where elemental Sn is a competing phase.", "r²SCAN can give a metal moments that are too large, or that the real one lacks, and can choose the wrong order."], "values": {"formation_energy_eV_per_atom": -0.367, "energy_above_hull_meV_per_atom": 3, "cohesive_energy_eV_per_atom": 4.53, "band_gap_eV": 0.0, "states_at_fermi_level_per_eV_per_atom": 0.3, "unenhanced_sommerfeld_coefficient_mJ_per_K2_per_mol_of_atoms": 0.71, "density_g_per_cm3": 9.64, "volume_Å3_per_atom": 14.44, "magnetic_order": "ferromagnetic", "kind_of_order_is_decided_in_this_method": true, "net_moment_μB_per_formula_unit": 5.17, "formation_energy_with_spin_orbit_eV_per_atom": -0.364, "band_gap_with_spin_orbit_eV": 0.0, "states_at_fermi_level_with_spin_orbit_per_eV_per_atom": 0.3, "dimensions_of_bonding": 3, "is_polar": false, "nearest_neighbours_Å": {"Co–Sn": 2.66, "Mn–Co": 2.66, "Mn–Rh": 2.66}, "neighbours": {"Mn": "4 Co at 2.66 Å, 4 Rh at 2.66 Å and 6 Sn at 3.07 Å", "Co": "4 Sn at 2.66 Å, 4 Mn at 2.66 Å and 6 Rh at 3.07 Å", "Rh": "4 Mn at 2.66 Å, 4 Sn at 2.66 Å and 6 Co at 3.07 Å", "Sn": "4 Co at 2.66 Å, 4 Rh at 2.66 Å and 6 Mn at 3.07 Å"}, "lowest_mixture_of_other_formulas": [{"formula": "MnCo2", "space_group": "Cmmm", "share_of_atoms": 0.333, "formation_energy_eV_per_atom": -0.151, "structure_is_from": "our own calculations"}, {"formula": "Rh2MnSn", "space_group": "Fm-3m", "share_of_atoms": 0.333, "formation_energy_eV_per_atom": -0.597, "structure_is_from": "the Materials Project"}, {"formula": "RhSn2", "space_group": "Fm-3m", "share_of_atoms": 0.25, "formation_energy_eV_per_atom": -0.407, "structure_is_by_analogy": true}, {"formula": "Mn2Co", "space_group": "I4/mmm", "share_of_atoms": 0.083, "formation_energy_eV_per_atom": -0.227, "structure_is_from": "our own calculations"}], "energy_above_that_mixture_meV_per_atom": 3}, "measured": ["Measured: saturation moment per atom 1.208 μB (5 K, SQUID magnetometry)."], "structure": {"cell": {"a": 6.137}, "sites": [["Mn", "4a", 0, 0, 0], ["Co", "4c", 0.25, 0.25, 0.25], ["Rh", "4d", 0.75, 0.75, 0.75], ["Sn", "4b", 0.5, 0.5, 0.5]], "relaxed_in": "r²SCAN", "before_relaxation": {"source": "a calculated one from the Materials Project", "space_group": "F-43m", "cell": {"a": 6.168}, "sites": [["Mn", "4a", 0, 0, 0], ["Co", "4c", 0.25, 0.25, 0.25], ["Rh", "4d", 0.75, 0.75, 0.75], ["Sn", "4b", 0.5, 0.5, 0.5]]}}, "notes_on_the_results": {"notes": ["The formation energy is relative to antiferromagnetic δ-Mn (lower in r²SCAN than its usual form), ferromagnetic fcc Co (lower in r²SCAN than its usual form), fcc Rh and grey Sn."]}, "run_times": {"relaxation_and_ground_state": ["r²SCAN single point (4 atoms, 6×6×6 k-mesh, spin-polarised): 6 s on 4 vCPUs (Intel Xeon 6975P-C).", "r²SCAN relaxation, 2 runs (4 atoms, spin-polarised): 11 s (9×9×9 k-mesh, 3 steps) and 26 s (15×15×15 k-mesh, 4 steps) on 4 vCPUs (Intel Xeon 6975P-C).", "r²SCAN single point, 8 runs (spin-polarised, light settings): from 7 s (4 atoms, 8×8×8 k-mesh) to 49 s (16 atoms, 128 k-points) on 4 vCPUs, summing to 3.0 min.", "r²SCAN single point, 2 runs (8 atoms, spin-polarised): 13 s (864 k-points) and 24 s (756 k-points) on 16 vCPUs (AMD EPYC).", "r²SCAN relaxation, 3 runs (8 atoms, spin-polarised): from 11 s (392 k-points, 5 steps) to 20 s (360 k-points, 6 steps) on 16 vCPUs (AMD EPYC), summing to 43 s.", "r²SCAN single point with band energies (4 atoms, 15×15×15 k-mesh, bands at 132 k-points, spin-polarised): 31 s on 4 vCPUs (Intel Xeon).", "r²SCAN single point with density of states (4 atoms, 13×13×13 k-mesh, spin-polarised): 17 s on 4 vCPUs (Intel Xeon 6975P-C).", "r²SCAN+SOC single point with density of states (4 atoms, 13×13×13 k-mesh): 4.1 min on 4 vCPUs (Intel Xeon 6975P-C).", "Together these used 56 vCPU-minutes."]}}